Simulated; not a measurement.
{"formula": "BaPd(SO4)2", "space_group": "C2/m", "property": "point defect", "of": {"defect": "interstitial H"}, "method": {"name": "r²SCAN supercell at one k-point, searched from several starting structures in PBEsol, relaxed in VASP, given its energies by single points in our DFT code, corrected for its size, and set against HSE06's band edges", "program": "VASP 6.6.1 for the supercells' structures, with our DFT code for their energies, our DFT code for the band edges and the permittivity, our DFT code for the search for higher spins, and pydefect 0.10.1 for the correction", "known_error": "This sort of defect wasn't checked systematically, but donors' levels deeper than 0.1 eV were 0.4 eV from measured ones on average, and anion vacancies' 0.6 eV; formation energies were 0.5 eV off for Schottky and Frenkel pairs, nearly all in halides, and a like calculation of neutral oxygen vacancies was 0.8 eV off. All those tests but the oxygen vacancies' had VASP's energies for the supercells, and not our DFT code's. For those energies the cells weren't relaxed again in our DFT code, which would usually change the energies only slightly. A capture's relaxation and emission peak are more sensitive to that."}, "notes": ["Charges from +1 to −1 were calculated, in a supercell of 48 atoms whose images lie 9.6 Å apart. There, at one mean-value k-point, away from Γ, VASP relaxed twelve defect structures with PBEsol, and then, with r²SCAN, the best at each charge that the defect held. A relaxation stops, often at its first step in the second functional, once it is predicted to gain under 4 meV more in the first or 8 meV in the second, and that gain is counted. One that runs out of steps may have up to 50 meV left. The size correction (after Kumagai and Oba) uses a static permittivity of 4.9 to 8.3 by axis.", "The remaining notes are on the crystal's structure and ground state.", "In our tests on compounds of Rh, Ir, Pd, Pt or Au with oxygen or a halogen, the gap in r²SCAN was typically 30 to 50% narrower than HSE06's, which may itself be too wide."], "caution": "Some of these results are doubtful; see the notes after them.", "structure": {"cell": {"a": 10.408, "b": 5.069, "c": 8.14, "beta": 118.7}, "sites": [["Ba", "2a", 0, 0, 0], ["Pd", "2c", 0, 0, 0.5], ["S", "4i", 0.406, 0, 0.232], ["O", "4i", 0.285, 0, 0.2724], ["O", "4i", 0.3637, 0, 0.0317], ["O", "8j", 0.0027, 0.2606, 0.314]], "relaxed_in": "r²SCAN", "starting_structure": "a calculated one from the Alexandria database"}, "values": {"host_band_gap_eV": 3.33, "stable_charges": [1, 0, -1], "transition_levels": [{"charges": "+1/0", "above_valence_band_eV": 2.01, "below_conduction_band_eV": 1.31}, {"charges": "0/-1", "above_valence_band_eV": 3.18, "below_conduction_band_eV": 0.14}], "formation_energy_with_fermi_level_at_valence_band_top_eV": {"+1": -0.61, "0": 1.41, "-1": 4.59}, "formation_energy_with_fermi_level_in_mid_gap_eV": 1.06, "growth_for_these_energies": {"favours_the_defect": "most", "chemical_potentials_from_elements_at_0_K_eV": {"H": -1.01}, "in_equilibrium_with": ["the phases into which the crystal would decompose, in its place", "elemental Pd", "solid PdSO₄ from OQMD", "solid Pd₄S from the Materials Project", "solid (H₃O)HSO₄ from the Materials Project"]}, "unpaired_electrons": {"+1": 0, "0": 1, "-1": 0}, "capture_of_a_carrier": {"charge_before": 0, "captures": "hole", "zero_phonon_line_eV": 2.01, "relaxation_energy_eV": null, "mean_phonon_energy_meV": null, "huang_rhys_factor": null, "classical_barrier_to_nonradiative_capture_eV": null, "emission_peak_if_radiative_eV": null, "emission_width_at_300_K_eV": null}}, "ground_state": {"method": "r²SCAN", "program": "our DFT code", "energy_above_hull_meV_per_atom": 25, "magnetic_order": "none"}, "notes_on_the_results": {"notes": ["Aligned by the mean electrostatic potential, HSE06's valence-band top lies 1.08 eV below r²SCAN's, and its conduction-band bottom 0.68 eV above r²SCAN's, whose gap is 1.57 eV with the supercell's settings. Unless it is said below, a deep level stays put while those edges move, so its depth changes by that edge's shift.", "The formation energies and levels are from single points in our DFT code with r²SCAN, at the same k-point, on the structures that VASP relaxed: the perfect cell's and the defect's at charges of +1, 0 and −1. The elements' energies are our DFT code's too, as the chemical potentials are. The structures, the spins, the orbitals that decide which states count and the relaxation that follows a capture are VASP's. So are r²SCAN's own gap and band edges above, and the energy by which the perfect crystal traps a carrier, which therefore compares only roughly with the energies here.", "At a charge of +1, it has 1 O at 1.03 Å. At a charge of 0, with one unpaired electron and 80% of the atoms' spin on one Pd, it has 1 O at 1.03 Å. At a charge of −1, it has 1 Pd at 1.47 Å.", "These energies put the crystal 25 meV per atom above its competing phases of other formulas, which is within the functional's error, so it is taken as level with them, which narrows the chemical potentials' range or fixes them. From H₂ gas at 1000 K and 1 bar, whatever else that would form, H⁺ costs −0.90 eV with the Fermi level at the valence-band top.", "Where a closed shell's last filled and first empty orbitals lay close in energy and were at least partly localised, our DFT code relaxed it in r²SCAN both without spin and as a triplet. For the charge of −1, where they lay 0.48 eV apart, the triplet was then relaxed in VASP too, and there it lies 0.65 eV higher than the closed shell once the spread carriers have moved with the band edges (0.03 eV lower before). No state with opposed spins and no net moment was sought.", "At a charge of 0 the defect can capture a hole from the valence-band top, which frees 2.01 eV. The energy that the atoms then give to phonons is uncertain, since before they move the captured carrier may lie partly in a band, so it isn't given, and nor is what follows from it. Any error in HSE06's gap passes into these energies. The hole is taken from its band's edge, though by this method it first traps itself in this crystal, by 0.43 eV, which would lower the zero-phonon line by as much.", "At a charge of +1 and −1 at least one starting structure didn't settle, or rearranged the whole cell, and is left out.", "H₂ and O₂ are taken as no richer than at 1000 K and 1 bar, and all else is at 0 K. Steam and hydrogen's other gaseous compounds are counted only as solids at 0 K, so in a crystal that hydrogen reduces easily the true formation energy is higher. With the Fermi level less than 0.61 eV above the valence-band top its energy is below zero, so it would form until it had pushed the Fermi level back.", "The level (0/−1) lies inside r²SCAN's own conduction band, and would leave the gap if it moved with that edge to HSE06's. By this method, the last electron at a charge of −1 is bound hardly more deeply, if at all, than one that traps itself in the perfect crystal, which gains 0.86 eV with its self-interaction avoided. So it may belong or pass to the host, and that charge may not be stable. Only its likeliest places were calculated, so a lower one may have been missed. Only the nearest neighbours are listed, so longer bonds may be left out. In such a compound of Pd, HSE06's gap may be too wide as well as too narrow, and the levels' depths err with it. The edges' error also passes into the formation energies of charged states, and of those with a shallow or localised carrier."]}, "run_times": {"this_property": ["Our DFT code, r²SCAN single point (12 atoms, 60 k-points): 12 s on 4 vCPUs (Intel Xeon).", "Our DFT code, HSE06 single point with band energies (12 atoms, 60 k-points, bands at 2 k-points): 52 s on 16 vCPUs (Intel Xeon).", "Our DFT code, r²SCAN single point with band energies (12 atoms, 100 k-points, bands at 4 k-points): 12 s on 4 vCPUs (Intel Xeon).", "Our DFT code, r²SCAN DFPT Γ-point phonons, permittivity and Born charges with their ground state (12 atoms, 100 k-points, further k-points of its own for the field's response): 56 s on 16 vCPUs (Intel Xeon).", "pydefect, finite-size charge corrections, 16 runs: 2 to 3 s each on 4 vCPUs, summing to 42 s.", "Our DFT code, r²SCAN relaxation of a supercell's atoms, to compare its spins, 2 runs (49 atoms, 1 k-point): 2.2 min (4 steps) and 13 min (spin-polarised, 17 steps) on 4 vCPUs (Intel Xeon).", "Our DFT code, r²SCAN single point, 4 runs (1 k-point): from 15 s (49 atoms, charged cell) to 93 s (49 atoms, spin-polarised) on 4 vCPUs (Intel Xeon), summing to 2.3 min.", "Its runs, timed or not, include those on the perfect crystal, and any on an element, but not those behind its hull of competing phases."]}}